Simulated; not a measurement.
{"formula": "CaAg2Ge2", "space_group": "I4/mmm", "property": "dilute substitutional solute", "of": {"solute": "Y"}, "method": {"name": "r²SCAN supercell, relaxed in a fixed cell and corrected for its strain", "program": "dft", "known_error": "In pure non-magnetic metals, plain r²SCAN missed 22 measured heats of solution by 0.13 eV on average and up to 0.5, 32 changes of volume by 0.6 Å³ and up to 3.8, with transition metals' the worst, and 18 bindings with a vacancy by 0.07 eV and up to 0.2, and all three heats at saturation were 0.3 to 0.7 eV too high; no compound was checked."}, "notes": ["One atom of Y took the place of one of Ca or Ag or Ge in a supercell of 50 atoms that repeats every 9.7 Å, and the atoms were relaxed in the fixed cell. Each of three unlike sites was calculated."], "caution": "Some of these results are doubtful; see the notes after them.", "structure": {"cell": {"a": 4.323, "c": 10.895}, "sites": [["Ca", "2a", 0, 0, 0], ["Ag", "4d", 0, 0.5, 0.25], ["Ge", "4e", 0, 0, 0.3901]], "relaxed_in": "r²SCAN", "starting_structure": "a measured one from the Crystallography Open Database"}, "values": {"replaces": "Ca", "heat_of_solution_from_its_element_eV": -2.08, "chemical_potential_of_the_replaced_atom_for_that_heat_from_its_element_eV": -1.68, "heat_of_solution_at_saturation_eV": 0.08, "change_of_volume_Å3_per_solute_atom": -3.6}, "ground_state": {"method": "r²SCAN", "program": "dft", "energy_above_hull_meV_per_atom": 14, "magnetic_order": "none"}, "notes_on_the_results": {"notes": ["Its heat of solution on Ca is −2.08 eV, counted from hcp Y (space group P6_3/mmc, ferromagnetic in r²SCAN, unlike the real metal; the moments lower that metal by about 40 meV per Y atom), so dissolving it gives off heat. That is for the growth of the host that favours the solute most, with a chemical potential, counted from the element at 0 K, of −1.68 eV for Ca, in equilibrium with elemental Ge and solid CaGe₂ from the Materials Project. The heat would be −0.80 eV on Ag and 1.12 eV on Ge, in the growth that favours each. So those differences needn't be site preferences. The Y prefers the site of Ca to that of Ag by 1.29 eV where the host is grown poorest in Ca or Ag, and the site of Ca to that of Ag by 1.11 eV where it is poorest in Ge. At saturation the heat on Ca is 0.08 eV, with chemical potentials, counted from the elements at 0 K, of −2.16 eV for Y and −1.68 eV for Ca, in equilibrium with elemental Ag, elemental Ge, solid CaGe₂ from the Materials Project and solid YAgGe from the Materials Project. The higher the heat at saturation, the less dissolves.", "With the Y on Ca, relaxing moves the nearest atoms: 8 Ge by 0.03 Å inwards; 8 Ag by under 0.01 Å. The Y stays on the site, and as nearest neighbours has 8 Ge at 3.25 Å and 8 Ag at 3.48 Å. By the cell's stress and the host's bulk modulus, each atom of Y would shrink the crystal by 3.6 Å³, or 17% of a mean atom's volume. This state has no moments, and no run started with one on the solute.", "On Ag the Y would change the volume by +17.9 Å³, and has 4 Ge at 2.77 Å and 4 Ag at 3.09 Å.", "With the Y on Ge, a check fails. Of the 23 atoms over 5.1 Å away, it moves 1 by more than the 0.5 Å that is allowed. The largest such move is Ca's 0.62 Å, so the supercell may be too small for it, or the crystal unstable. That bears only on a much dearer site's figure.", "No site between the atoms was calculated. Each cell was relaxed again after the Y had been pushed 0.3 Å off its place, so that no symmetry could hold it. That gained no more than 0.02 eV. A lower form may still have been missed. Zero-point motion and the entropy of vibrations are left out."]}, "run_times": {"this_property": ["Choice of a supercell: 3 s on 16 vCPUs (AMD EPYC).", "r²SCAN single point (5 atoms, 1,440 k-points): 89 s on 4 vCPUs (Intel Xeon 6975P-C).", "r²SCAN single point, 8 runs: from 20 s (5 atoms, 1,440 k-points) to 4.8 min (50 atoms, 144 k-points) on 16 vCPUs (AMD EPYC), summing to 13 min.", "r²SCAN relaxation in a fixed cell, 9 runs (50 atoms, 18 k-points): from 35 s (4 steps) to 81 s (6 steps) on 16 vCPUs, summing to 9.1 min.", "Together these used 6.1 vCPU-hours.", "Its runs, timed or not, include those on the perfect crystal, but not any shared ones behind its elements' energies and its competing phases."]}}